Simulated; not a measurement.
{"formula": "RbF", "space_group": "Fm-3m", "property": "relaxed structure and ground state", "method": {"name": "r²SCAN+D3", "program": "dft", "in_general": "The crystal is relaxed with density functional theory in a plane-wave PAW code, using r²SCAN+D3, with spin. That is r²SCAN, a meta-GGA functional, with the D3(BJ) correction for dispersion forces. DFT starts from a learned potential's guess (PET-MAD or PET-OMat) where that lies near the starting structure, and from the starting structure too where the guess goes far. A few collinear magnetic orders are tried wherever a moment survives, and the relaxation keeps the starting symmetry unless such an order lowers it. All this is at 0 K, for perfectly ordered crystals, without zero-point energy, spin–orbit coupling or a Hubbard U. D3 adds an attraction between pairs of atoms, whose strength goes by their elements and their numbers of neighbours. It is used with Becke–Johnson damping and without its three-body term. D4 has one, but its pair terms differ too, since they depend on charges and have other fitted numbers. In the binding between layers, chains or molecules, that difference outweighed the triples in about half of 38 crystals that we compared. For some elements the pairs' strength can change abruptly with the number of neighbours, which put steps of up to 75 meV per atom in the energies of their measured crystals as we scaled the cells. Such steps turned up with Cr, Mn, Fe, Co, Ni, Ge, Mo, Tc, Ru, Pd, In, Sn, W, Re, Tl and Pb, though seldom with some of them."}, "values": {"volume_Å3_per_atom": 21.99, "density_g_per_cm3": 3.94, "formation_energy_eV_per_atom": -2.919, "band_gap_eV": 6.44, "least_direct_gap_eV": 6.56, "magnetic_order": "none"}, "structure": {"cell": {"a": 5.603}, "sites": [["Rb", "4a", 0, 0, 0], ["F", "4b", 0.5, 0.5, 0.5]], "relaxed_in": "r²SCAN+D3", "starting_structure": "a measured one from the Crystallography Open Database", "before_relaxation": {"space_group": "Fm-3m", "cell": {"a": 5.64}, "sites": [["Rb", "4a", 0, 0, 0], ["F", "4b", 0.5, 0.5, 0.5]]}}, "measured": ["Measured at an unlisted temperature: a = 5.640 Å (Wyckoff, Crystal Structures, volume 1, 1963; COD 9008708). The relaxed volume is 2.0% smaller."], "notes_on_the_results": {"notes": ["Relaxed RbF: space group Fm-3m, 2 atoms in the primitive cell, 21.99 Å³ per atom, 3.94 g/cm³", "Neighbours: Rb has 6 F at 2.80 Å [RbF₆ octahedron]. F has 6 Rb at 2.80 Å. The shortest Rb–Rb distance is 3.96 Å.", "Formation energy: −2.919 eV per atom, from bcc Rb (space group Im-3m) and F₂ molecules.", "Magnetism: no moments survive from a start with parallel spins.", "Band gap (r²SCAN+D3): 6.44 eV, indirect, from X to Γ. The least direct gap is 6.56 eV, at Γ."]}, "run_times": {"this_calculation": ["r²SCAN+D3 single point, 2 runs (2 atoms): 2 s (6×6×6 k-mesh, spin-polarised) and 2 s (1,024 k-points) on 4 vCPUs (Intel Xeon).", "r²SCAN+D3 relaxation (2 atoms, 6×6×6 k-mesh, 4 steps): 2 s on 4 vCPUs (Intel Xeon).", "r²SCAN+D3 single point with band energies, 2 runs (2 atoms, 6×6×6 k-mesh): 1 s (bands at 68 k-points) and 1 s (bands at 12 k-points) on 4 vCPUs (Intel Xeon).", "s-dftd3, D3 dispersion energies at several volumes (2 atoms): 1 s on 4 vCPUs (AMD EPYC).", "Together these used 36 vCPU-seconds."]}}